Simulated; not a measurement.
{"formula": "Ca9Fe2N8", "space_group": "C2/m", "property": "band gap and magnetic moments under pressure", "method": {"name": "r²SCAN, from cells of slightly less and more volume with the shape and atoms relaxed, at 0 K", "program": "dft", "known_error": "In our tests of r²SCAN on nine mostly stiff crystals without moments, the gap's dE/d ln V was on average 1.0 eV from the measured one and its dE/dP 7 meV per GPa, though a soft crystal's error per GPa can be many times that, and those tests say nothing of a magnet's slopes."}, "notes": ["The remaining notes are on the crystal's structure and ground state.", "r²SCAN can choose the wrong magnetic order, or give one to a crystal that really has none."], "caution": "Some of these results are doubtful; see the notes after them.", "values": {"gap_slope_with_pressure_meV_per_GPa": -3.8, "gap_slope_with_log_volume_eV": 0.19, "least_direct_gap_slope_with_log_volume_eV": -0.03, "log_moment_slope_with_log_volume": 0.13, "hydrostatic_bulk_modulus_GPa": 49.8}, "structure": {"cell": {"a": 18.513, "b": 4.891, "c": 7.732, "beta": 111.42}, "sites": [["Ca", "2a", 0, 0, 0], ["Ca", "4i", 0.0866, 0, 0.485], ["Ca", "4i", 0.1732, 0, 0.9527], ["Ca", "4i", 0.3057, 0, 0.6795], ["Ca", "4i", 0.4616, 0, 0.2634], ["Fe", "4i", 0.308, 0, 0.3002], ["N", "4i", 0.0374, 0, 0.7467], ["N", "4i", 0.217, 0, 0.3151], ["N", "4i", 0.3177, 0, 0.0889], ["N", "4i", 0.3915, 0, 0.4983]], "relaxed_in": "r²SCAN", "starting_structure": "a calculated one from the Materials Project"}, "ground_state": {"method": "r²SCAN", "program": "dft", "energy_above_hull_meV_per_atom": 61, "band_gap_eV": 0.18, "magnetic_order": "antiferromagnetic"}, "notes_on_the_results": {"notes": ["With 1% less and more volume (steps of 0.01 in ln V), and the shape and atoms relaxed, in the same magnetic order, the pressure changes by +0.51 and −0.49 GPa, which is a bulk modulus of 49.8 GPa. Each 1% of volume changes a by 0.56%, b by 0.02% and c by 0.56%, and the angles too.", "The r²SCAN gap changes by −3 meV when squeezed and by +1 meV when stretched, so dE/d ln V is 0.19 eV and dE/dP is −3.8 meV per GPa. The two sides differ, so that slope is rough.", "The least direct gap changes by +1 meV when squeezed and by 0 meV when stretched, so its dE/d ln V is −0.03 eV and its dE/dP is 0.6 meV per GPa.", "The integral of the spin density's size, which is 0.32 μB per atom, changes by −0.13% when squeezed and by +0.13% when stretched, so d ln m/d ln V is 0.13.", "A slope of under 1 eV in the volume is within the method's error, so even its sign is unsure.", "The remaining notes are on the crystal's structure and ground state.", "Calculated moments can open a gap as narrow as this crystal's in one that is really a metal, as r²SCAN's do in TaSe₂, though a real gap may also be wider."]}, "run_times": {"this_property": ["r²SCAN relaxation in a fixed cell, 9 runs (38 atoms, 60 k-points, spin-polarised): from 48 s (1 step) to 2.0 min (5 steps) on 16 vCPUs (AMD EPYC), summing to 13 min.", "r²SCAN single point with band energies, 3 runs (38 atoms, 60 k-points, bands at 157 k-points, spin-polarised): 2.4 to 2.9 min each on 16 vCPUs (AMD EPYC), summing to 8.0 min.", "Together these used 5.6 vCPU-hours."]}}